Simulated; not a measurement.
{"material": "amorphous Hf₄₃Y₃₆Al₂₁ oxynitride with 43% N", "family": "amorphous high-κ oxides", "design": {"base": "Hf", "second": "Y", "second_percent": 36, "third": "Al", "third_percent": 21, "fourth": null, "fourth_percent": 0, "nitrogen": 43}, "nominal_atomic_percent": {"Al": 8.71, "Hf": 17.83, "N": 25.17, "O": 33.36, "Y": 14.93}, "method": "One cell of this glass, which learned potentials quenched from the melt and DFT then relaxed. One cell's values scatter about the glass's. Springs kept the hot anions from pairing. So fast a quench leaves more disorder than a real glass has, and the composition may really crystallise or unmix. VASP then calculated the cells in r²SCAN+rVV10 at one k-point, without spin. A cell counts as relaxed if no force is over 0.15 eV/Å. A learned potential proposes how the ions follow a strain or a field, and directions in which it slides are pinned. That can leave one cell's modulus a fifth too high. The moduli are Voigt's averages, an upper bound. Neighbours are counted within 1.32 times the cation's usual distance to its three nearest anions, and their means are over the cations. The mean bond length averages each kind of bond's median. The formation energy is from the elements' crystals and molecules, whose runs had their own cutoff and k-meshes, with no correction. The electrons' responses are plain r²SCAN's. The spectrum is of independent electrons on a finer mesh, with the empty bands raised by HSE06's shift. Tauc's line is fitted where α is 30,000 to 200,000 per cm, and no gap is given where it ends well below the cells' lowest transitions. The index is at 633 nm, from ε∞ in a finite field, with that spectrum's dispersion.", "check_against_measurements": {"summary": "Against measurements on dense films and bulk glasses of oxides and oxynitrides, this method's mean error, and its root-mean-square error in a change, were: density 1% low and 5% (45 cases); Young's modulus 18% low and 21% (29 cases); index 1% high and 3% (34 cases); dielectric constant κ 3% low and 37% (76 cases); Tauc gap 13% low and 23% (31 cases, and 1 with no value). Over amorphous materials of all sorts, they were 1% high and 2% for 50 bond lengths, and 1% high and 13% for 53 coordination numbers. No formation energy or thermal conductivity was compared.", "properties": {"density": {"bar": "met", "least_change_taken_as_resolved": "12%"}, "Young's modulus": {"bar": "missed, with an error in a change of 21% (23% among films), against a bar of 11% and 64% for predicting no change", "least_change_taken_as_resolved": "26%"}, "refractive index": {"bar": "missed, with an error in a change of 4.1% among films, against a bar of 3.5% and 19% for predicting no change", "least_change_taken_as_resolved": "7%"}, "dielectric constant κ": {"bar": "missed, with an error in a change of 37% (45% among films), against a bar of 15% and 90% for predicting no change", "least_change_taken_as_resolved": "57%"}, "Tauc gap": {"bar": "missed, with an error in a change of 23%, against a bar of 9% and 39% for predicting no change", "least_change_taken_as_resolved": "26%"}, "mean bond length": {"bar": "missed, with an error in a change of 2.7% among films, against a bar of 2% and 22% for predicting no change", "least_change_taken_as_resolved": "4%"}, "mean coordination number": {"bar": "missed, with an error in a change of 13% (15% among films), against a bar of 10% and 69% for predicting no change", "least_change_taken_as_resolved": "17%"}}}, "atoms_in_the_cell": {"Al": 8, "Hf": 18, "N": 25, "O": 33, "Y": 15}, "density_g_per_cm3": 7.132, "youngs_modulus_gpa": 145.849, "mean_coordination": 5.634, "mean_bond_length_angstrom": 2.176, "formation_energy_ev_per_atom": -2.797, "bulk_modulus_gpa": 128.944, "shear_modulus_gpa": 55.605, "failures": [], "structure_from_the_learned_potential": {"cubic_cell_side_angstrom": 10.953, "positions_angstrom": {"Al": [[5.902, 8.873, 5.365], [1.314, 3.992, 4.937], [0.037, 7.497, 4.123], [6.317, 3.581, 8.336], [2.22, 2.008, 2.28], [1.583, 2.452, 7.632], [9.827, 8.855, 9.07], [2.051, 8.217, 1.795]], "Hf": [[9.215, 4.373, 10.598], [3.164, 10.48, 0.223], [8.821, 7.983, 5.992], [3.958, 4.341, 10.929], [7.447, 9.749, 0.406], [6.48, 5.601, 5.578], [3.472, 1.953, 5.545], [4.43, 4.137, 3.502], [0.985, 7.526, 7.087], [10.763, 10.802, 0.273], [9.107, 1.622, 8.896], [0.973, 6.264, 9.884], [9.489, 1.925, 2.075], [3.142, 6.871, 4.545], [1.419, 10.366, 8.554], [6.644, 4.653, 1.493], [0.899, 2.672, 10.311], [4.12, 1.745, 8.761]], "N": [[8.456, 8.721, 7.869], [10.027, 1.871, 10.908], [10.884, 2.564, 8.328], [6.505, 5.21, 3.374], [0.257, 4.563, 10.829], [9.875, 9.066, 4.41], [2.483, 3.153, 3.69], [2.279, 3.486, 6.373], [2.88, 7.288, 6.57], [8.145, 3.533, 8.887], [4.993, 3.467, 1.609], [6.339, 10.701, 1.775], [9.326, 6.308, 9.852], [4.456, 5.3, 5.281], [3.757, 8.618, 1.104], [0.603, 8.231, 8.984], [7.098, 7.584, 4.991], [1.609, 0.619, 10.316], [2.843, 0.243, 4.645], [5.222, 3.261, 9.813], [5.363, 2.205, 7.226], [2.628, 0.865, 7.465], [4.486, 8.547, 4.238], [1.654, 8.231, 3.611], [3.025, 5.907, 9.824]], "O": [[8.535, 1.419, 3.789], [3.474, 0.849, 1.741], [8.286, 6.119, 6.86], [6.44, 8.626, 9.936], [2.295, 3.242, 0.905], [10.42, 3.617, 2.551], [0.834, 5.613, 7.92], [10.53, 3.926, 5.303], [7.813, 2.902, 1.216], [1.021, 7.003, 0.954], [3.067, 9.427, 9.296], [8.103, 0.902, 7.284], [1.101, 9.563, 6.626], [5.336, 9.231, 7.01], [1.451, 5.646, 4.325], [4.746, 0.38, 10.102], [10.217, 6.383, 3.022], [6.459, 10.542, 4.888], [0.6, 1.151, 2.32], [9.463, 9.101, 10.81], [5.101, 2.206, 4.316], [10.539, 6.871, 5.776], [2.588, 3.139, 9.066], [7.685, 3.948, 5.536], [5.535, 6.007, 0.385], [10.347, 10.652, 9.075], [7.634, 8.223, 1.818], [8.561, 5.317, 1.308], [1.242, 9.74, 1.31], [3.584, 5.895, 2.627], [5.865, 5.263, 7.744], [9.237, 10.8, 1.67], [7.608, 0.404, 10.043]], "Y": [[9.522, 7.238, 1.109], [3.412, 5.187, 7.441], [4.672, 10.778, 3.334], [6.816, 10.293, 8.193], [9.053, 4.689, 3.8], [5.996, 1.662, 0.581], [7.052, 1.821, 5.513], [4.307, 7.713, 10.099], [5.505, 7.479, 2.429], [1.19, 5.014, 2.108], [8.117, 10.1, 3.441], [3.29, 9.627, 6.23], [9.854, 4.538, 7.251], [0.857, 10.342, 3.862], [7.477, 6.776, 8.783]]}}, "structure_relaxed_by_dft": {"cubic_cell_side_angstrom": 10.951, "positions_angstrom": {"Al": [[5.888, 8.874, 5.365], [1.308, 3.995, 4.927], [0.064, 7.463, 4.135], [6.313, 3.582, 8.339], [2.233, 2.006, 2.265], [1.568, 2.454, 7.624], [9.822, 8.87, 9.071], [2.065, 8.219, 1.8]], "Hf": [[9.213, 4.349, 10.637], [3.178, 10.472, 0.207], [8.819, 7.984, 5.985], [3.96, 4.359, 10.936], [7.456, 9.749, 0.412], [6.487, 5.607, 5.583], [3.454, 1.954, 5.534], [4.425, 4.116, 3.504], [0.982, 7.511, 7.098], [10.773, 10.802, 0.276], [9.089, 1.615, 8.898], [0.946, 6.269, 9.899], [9.489, 1.917, 2.073], [3.152, 6.86, 4.543], [1.412, 10.365, 8.547], [6.645, 4.672, 1.498], [0.913, 2.681, 10.311], [4.116, 1.75, 8.741]], "N": [[8.45, 8.723, 7.866], [10.023, 1.871, 10.897], [10.87, 2.575, 8.331], [6.509, 5.241, 3.382], [0.262, 4.557, 10.854], [9.868, 9.029, 4.384], [2.479, 3.152, 3.684], [2.266, 3.485, 6.362], [2.882, 7.275, 6.573], [8.139, 3.54, 8.894], [5.011, 3.471, 1.609], [6.356, 10.721, 1.783], [9.344, 6.296, 9.867], [4.461, 5.287, 5.28], [3.768, 8.619, 1.108], [0.6, 8.244, 8.993], [7.09, 7.595, 4.994], [1.619, 0.612, 10.311], [2.831, 0.248, 4.616], [5.201, 3.256, 9.811], [5.347, 2.232, 7.205], [2.623, 0.868, 7.444], [4.477, 8.556, 4.232], [1.664, 8.227, 3.617], [3.01, 5.909, 9.824]], "O": [[8.523, 1.43, 3.785], [3.497, 0.867, 1.705], [8.291, 6.123, 6.845], [6.445, 8.62, 9.941], [2.308, 3.248, 0.904], [10.418, 3.605, 2.542], [0.833, 5.612, 7.937], [10.526, 3.922, 5.294], [7.837, 2.93, 1.197], [1.033, 7.007, 0.961], [3.066, 9.427, 9.287], [8.07, 0.893, 7.299], [1.098, 9.535, 6.625], [5.32, 9.226, 7.006], [1.452, 5.656, 4.335], [4.764, 0.377, 10.068], [10.231, 6.357, 3.034], [6.452, 10.534, 4.892], [0.607, 1.156, 2.27], [9.456, 9.103, 10.808], [5.094, 2.189, 4.306], [10.54, 6.862, 5.784], [2.575, 3.137, 9.044], [7.681, 3.939, 5.544], [5.524, 5.999, 0.378], [10.339, 10.659, 9.072], [7.63, 8.223, 1.823], [8.568, 5.334, 1.332], [1.253, 9.738, 1.318], [3.575, 5.87, 2.625], [5.868, 5.267, 7.755], [9.252, 10.784, 1.682], [7.613, 0.409, 10.053]], "Y": [[9.529, 7.254, 1.148], [3.407, 5.162, 7.444], [4.676, 10.795, 3.319], [6.785, 10.284, 8.211], [9.043, 4.672, 3.8], [6.0, 1.67, 0.574], [7.042, 1.818, 5.515], [4.304, 7.708, 10.086], [5.518, 7.485, 2.444], [1.189, 5.012, 2.111], [8.112, 10.113, 3.449], [3.269, 9.624, 6.214], [9.859, 4.521, 7.252], [0.829, 10.326, 3.82], [7.489, 6.762, 8.788]]}}, "run_times": ["melt and quench on the learned potential PET-MAD-S 1.6 (with VASP's single points, to correct its pressure), 6 runs (99 to 101 atoms): 7,226 to 7,658 s each on 4 vCPUs (AMD EPYC).", "r²SCAN+rVV10 relaxation in VASP, 6 runs (99 to 101 atoms): 323 to 824 s each on 16 vCPUs (AMD EPYC, Intel Xeon).", "r²SCAN response to a field in VASP, 4 runs (99 to 101 atoms): 1,576 to 1,921 s each on 16 vCPUs (AMD EPYC).", "r²SCAN+rVV10 force constants in VASP, 4 runs (99 to 101 atoms): 740 to 1,082 s each on 16 vCPUs (AMD EPYC).", "r²SCAN+rVV10 elastic constants in VASP, 6 runs (99 to 101 atoms): 730 to 1,350 s each on 16 vCPUs (AMD EPYC, Intel Xeon).", "HSE06 levels in VASP, 4 runs (99 to 101 atoms): 163 to 319 s each on 16 vCPUs (AMD EPYC, Intel Xeon).", "r²SCAN optical spectrum in VASP, 4 runs (99 to 101 atoms): 925 to 1,255 s each on 16 vCPUs (AMD EPYC, Intel Xeon)."]}